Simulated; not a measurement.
{"formula": "NaCoNp2S4", "space_group": "Cmcm", "property": "a calculation that gave no result", "of": {"calculation": "an absorption spectrum", "settings": {"gap": "HSE06", "wavelength": 589, "thickness": 500}}, "method": {"name": "an absorption spectrum, for the crystal as relaxed in r²SCAN", "program": "dft"}, "notes": ["The remaining notes are on the crystal's structure and ground state.", "A partly filled 5f shell has several states in r²SCAN, and a calculation can end in one that is up to 0.1 eV per atom above the lowest, with another gap and another ranking of the magnetic orders.", "The ground state's moments on neptunium are the spins alone, without the orbital moments that spin–orbit coupling brings. The real moments on neptunium, and their order, may be quite different, or they may vanish.", "r²SCAN can choose the wrong magnetic order, or give one to a crystal that really has none.", "r²SCAN puts the magnetic metals Cr, Fe and Co too low in energy beside many of their compounds, so this crystal's energy above the hull may be too high."], "caution": "The crystal's structure or ground state is in some doubt; see the notes after the results.", "structure": {"cell": {"a": 3.966, "b": 13.394, "c": 13.922}, "sites": [["Na", "4c", 0, 0.0963, 0.25], ["Co", "4c", 0, 0.8273, 0.25], ["Np", "8f", 0, 0.365, 0.0639], ["S", "4a", 0, 0, 0], ["S", "4c", 0, 0.4339, 0.25], ["S", "8f", 0, 0.27, 0.6177]], "relaxed_in": "r²SCAN", "starting_structure": "a calculated one from the Alexandria database"}, "ground_state": {"method": "r²SCAN", "program": "dft", "energy_above_hull_meV_per_atom": 85, "magnetic_order": "antiferromagnetic"}, "notes_on_the_results": {"notes": ["The electrons settled in another state when the spectrum was calculated.", "The remaining notes are on the crystal's structure and ground state.", "Calculated moments can open a gap as narrow as this crystal's in one that is really a metal, as r²SCAN's do in TaSe₂, though a real gap may also be wider."]}, "run_times": {"this_calculation": ["r²SCAN single point with independent-particle optics (32 atoms, 126 k-points, 1 k-point for the optics, 156 empty bands, spin-polarised): 12 min on 32 vCPUs (Intel Xeon)."]}}